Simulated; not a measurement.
{"formula": "TiNbCu2Sn4", "space_group": "P4mm", "property": "optical response and colour of a metal", "method": {"name": "r²SCAN", "program": "dft", "known_error": "In our tests on 21 metals, its reflectance near 633 nm missed the measured one by 4 percentage points in the median, but by 19 to 28 in copper, TiN and AuAl₂, and in an earlier test by 38 in VN."}, "notes": ["The spectrum is that of independent particles, without local fields or spin–orbit coupling. The free electrons' damping isn't calculated, but taken as 0.1 eV. The transitions between bands are smeared by 0.1 eV, and their lifetimes, which would smooth peaks and dips, are left out.", "A reflectance is a flat surface's at normal incidence, and the colour is that of its mirror reflection in daylight. They and ε are means over polarisations. The film is free-standing and has that mean ε, and the sunlight is AM1.5G. The sphere is far smaller than the wavelength, and a value for a range is a mean over photon energy.", "r²SCAN puts the filled d bands of Cu too high, so any transitions from them begin too low, in a true metal by some tenths of an eV.", "The lowest plasmon is taken as the first energy at which ε₁ rises through zero with an ε₂ under 2, or under 5 if that zero is sharp. The strongest peak of energy loss can lie far higher. Over 8 eV ε₁ often grazes zero, so the plasmon can be many eV wide, and another zero could have counted. Its energy hasn't been tested against measurement.", "The remaining notes are on the crystal's structure and ground state.", "r²SCAN puts grey tin, the reference for Sn, about 0.1 eV per atom too far below white tin, the metal (against the real difference in Mehl et al., arXiv:2010.07168). So a metal's formation energy can be about 0.1 eV too high for each Sn atom, as our fit to measured intermetallics also finds, with a wide scatter. That changes its energy above the hull only where elemental Sn is a competing phase."], "structure": {"cell": {"a": 4.047, "c": 9.112}, "sites": [["Ti", "1a", 0, 0, 0], ["Nb", "1b", 0.5, 0.5, 0.4827], ["Cu", "2c", 0.5, 0, 0.7455], ["Sn", "1a", 0, 0, 0.5655], ["Sn", "1b", 0.5, 0.5, 0.9247], ["Sn", "2c", 0.5, 0, 0.2409]], "relaxed_in": "r²SCAN", "starting_structure": "a calculated one from the Open Quantum Materials Database"}, "values": {"unscreened_plasma_energy_of_free_electrons_eV": 2.41, "least_unscreened_plasma_energy_over_polarisations_eV": 1.77, "polarisation_of_plasmon_and_onset": "across c", "lowest_plasmon_eV": 15.46, "interband_onset_eV": null, "reflectance_percent": {"450 nm": 53, "550 nm": 56, "633 nm": 57, "650 nm": 57}, "permittivity_at_633_nm": {"ε1": 9.0, "ε2": 31}, "interband_ε2": {"0.5 eV": 50, "0.75 eV": 29, "1 eV": 25, "1.25 eV": 29, "1.5 eV": 33, "2 eV": 32, "3 eV": 21, "5 eV": 13}, "colour_CIELAB": {"L*": 80, "a*": 0, "b*": 3, "C*": 3}, "sunlight_absorbed_by_an_opaque_piece_percent": 44, "daylight_through_a_10_nm_film_percent": 16, "width_of_hyperbolic_range_eV": 0.0, "absorption_of_a_small_sphere_in_water_um2_per_um3": {"400 to 700 nm": 10, "700 to 1350 nm": 3.1}, "mean_interband_ε2_from_800_to_2500_nm": 31}, "ground_state": {"method": "r²SCAN", "program": "dft", "energy_above_hull_meV_per_atom": 71, "magnetic_order": "none"}, "notes_on_the_results": {"notes": ["The free electrons' plasma energy is 2.41 eV (2.7 across c and 1.8 along c). The plasmon is given for light polarised across c, where the crystal conducts best. That polarisation's ε₁ first rises through zero at 0.31 eV, but with an ε₂ of 74 that is too damped to count as a plasmon. The lowest zero that is sharp, or has little loss, is the plasmon at 15.46 eV.", "Up to 8 eV, the mean ε₂ of the transitions between bands has a local peak of 34 at 1.6 eV. For light polarised across c, the ε₂ of the transitions between bands is already over 1 at 0.3 eV, the lowest energy that is looked at, so no onset is given. A clear window, in which it stays under 1 just above the plasmon, is looked for only where the plasmon lies under 5 eV.", "At 633 nm, depending on the polarisation, it reflects 56% across c and 59% along c, a contrast of 3 points.", "The absorption of a small sphere of it in water has no strong, clear peak between 0.5 and 5 eV, but rises to 43 μm² per μm³ by 5 eV. The sphere's plasmon needs ε₁ near −3.5 and a small ε₂.", "From 3.21 eV to 3.33 eV, ε₁ is negative for one polarisation and positive for another, and that is the widest of several such stretches. But to count as hyperbolic it has to be larger in size than ε₂ in both, and no such range is 0.05 eV wide. Within that stretch it comes nearest at 3.25 eV, where ε is 0.63 + 21i across c and −0.60 + 19i along c."]}, "run_times": {"this_property": ["r²SCAN single point with independent-particle optics (8 atoms, 384 k-points, 192-point k-mesh for the optics, 114 bands, k·p interpolation between the k-points): 57 s on 4 vCPUs (AMD EPYC)."]}}